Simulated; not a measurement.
{"property": "binding of a point defect to a dislocation", "host": "AlAs", "host_structure": "zinc-blende", "dislocation": "30° Shockley partial", "burgers_vector": "1/6⟨112⟩, 2.32 Å long", "line": "⟨110⟩", "glide_plane": "{111}", "core": "Al core", "form": "glide set, with its core atoms paired along the line", "defect": "interstitial H", "series": ["Interstitials at the 30° Shockley partial (Al core) in AlAs, by defect", "Interstitial H at the dislocations of AlAs, by dislocation"], "definition": "The defect's energy in the perfect crystal less that at its best place found at the core, each over the same cell without it, so that a positive value means attraction. The defect is defined by the atoms added and removed, and may take any shape. The main value has the Fermi level at the middle of each method's own gap, and on each side the charge that HSE06 makes stable there, among those found. The cores' own bands keep their filling.", "cell": "A periodic cell of 576 atoms, 16.1 Å long along the line, has two straight dislocations of opposite sign, joined by a ribbon of intrinsic stacking fault. Each lies 19 Å from the nearest other, and the cell was strained to cancel its mean stress, except along the line. The two cores are chemically unlike, and can carry opposite charges, which shifts each one's electrostatic potential. One dislocation takes the defect.", "method": "Plane-wave PAW DFT in our DFT code, at 0 K, with no vibrations or spin–orbit coupling. Every run has a cutoff of 330 eV (the middle of its fade, and below the program's default for many elements), with our DFT code's larger frozen core for As, and Gaussian smearing of 0.01 eV. r²SCAN relaxed the structures, at its own lattice. The values in HSE06 and a dielectric-dependent r²SCAN hybrid (12.1% exact exchange, which is 1/ε∞ in r²SCAN) are single points on those. Each supercell's energy follows our DFT code's search for lower electronic states, magnetic ones included. The reference is a perfect supercell of 576 atoms with the same length along the line. Forces are under 0.02 eV/Å, at the k-point (¼, ¼, ¼). Charged cells have Kumagai and Oba's correction, with r²SCAN's static permittivity (a mean of 10.3), and the two cells are aligned by the potential at the atoms farthest from the cores. A charge counts only where our own test finds its carriers bound to the defect, and not spread through the cell or along a core. A carrier that only a hybrid's own relaxation would trap is missed.", "search": "At the core the learned potential PET-MAD made 96 relaxations, from unlike hollows and other places and from random leaps. At each charge of the main search another learned potential relaxed 76 starts. DFT relaxed 12 structures: the lowest of those, and at other charges its own lowest, and some for their likeness to the crystal's best. The perfect crystal was searched likewise, with 12 in DFT.", "known_errors": "This kind of calculation missed its small check against measurements. In Si, r²SCAN binds neutral O 44% and neutral B 90% more strongly than measured, and neutral Au 53% more weakly, though measurements average over sites. A weaker check of sites, mostly against images of nitride alloys, passed with 9 of 10: in eight cases in GaN, AlN and diamond (four from one experiment) r²SCAN puts the solute on the observed side of the core, as its size alone would, and in GaN it picks the dislocation that gathers more Al, but not the one that gathers more Mg. Binding energies in other hosts, and the charge levels, are unchecked. In 15 repeats, a cell with 1.8 times the atoms changed r²SCAN's binding by 0.025 eV (3%) on average, and by up to 0.08 eV (20%) for a charged dopant in GaAs. In 5, a longer line changed it by 0.016 eV (1%) on average. In 29 random cases, two searches from different seeds, one twice as wide and neither with exchanges of atoms, gave main values within 0.05 eV in 25. For a vacancy and an interstitial in SiC they differed by 0.6 and 0.7 eV (19 and 66%). In 6 cases the energy at some charge differed by over 0.1 eV, so the other charges and the levels are less sure. On 67 bindings in 14 semiconductors, r²SCAN in VASP differed by 0.024 eV (2%) on average, and at most by 0.18 eV (43%), for Cu in InP. That leaves out five in which VASP ended in another spin state, and those in which it gave no value. In 58 tests of r²SCAN, PBEsol and RPBE on small cells, these settings gave forces within 0.5% of those at 600 eV with the default cores.", "doubts": ["A charged defect's binding here includes the electrostatic potential of a charged line, which depends on the distance to the other core, and in a real crystal on its screening."], "charge": {"at_the_core": 1, "in_the_perfect_crystal": -1}, "binding_energy_eV": {"r²SCAN": 2.08, "HSE06": 2.17, "dielectric-dependent r²SCAN hybrid": 2.24}, "agreement": "All find attraction. They span 0.16 eV, or 7% of their mean size.", "by_charge": {"+2": {"r²SCAN at the core": "2 Al at 1.68 Å, 1.0 μB, but not stable while the clean core is neutral, so the core itself may hold these carriers", "r²SCAN in the perfect crystal": "not calculated"}, "+1": {"r²SCAN at the core": "2 Al at 1.68 Å, 0.0 μB", "r²SCAN in the perfect crystal": "1 As + 1 Al at 1.54–1.83 Å, 0.0 μB", "binding_eV": {"r²SCAN": 2.27, "HSE06": 2.17}}, "0": {"r²SCAN at the core": "2 Al at 1.81–1.84 Å, 1.0 μB, and metastable, as freeing carriers to a band gains 0.99 eV", "r²SCAN in the perfect crystal": "2 Al + 1 As at 1.99–2.22 Å, 1.0 μB"}, "−1": {"r²SCAN at the core": "2 Al at 1.80–1.88 Å, 0.0 μB, and metastable, as freeing carriers to a band gains 0.14 eV", "r²SCAN in the perfect crystal": "2 Al at 1.85–1.86 Å, 0.0 μB"}, "−3": {"r²SCAN at the core": "changes the other dislocation's bonds, probably by passing carriers to it", "r²SCAN in the perfect crystal": "leaves electrons in a band"}}, "charge_levels": {"about": "Transitions between the charges that count, in eV above the perfect crystal's valence edge, so with no shallow, hydrogen-like ones. HSE06 has only the charges that r²SCAN makes stable, or nearly so, in or near its gap, at the core or in the crystal. The core's are given only within the window in which the clean core stays neutral, as judged by the clean array's bands and by opening a bond to trap two carriers.", "r²SCAN": {"crystal's_gap": 1.81, "in_the_perfect_crystal": {"+1/−1": 0.81}, "window": [0.69, 1.4], "at_the_core": "none found", "binding_eV_with_the_Fermi_level_at_the_window's_ends": [2.27, 1.09]}, "HSE06": {"crystal's_gap": 2.09, "in_the_perfect_crystal": {"+1/−1": 1.04}, "window": [0.86, 1.83], "at_the_core": "none found", "binding_eV_with_the_Fermi_level_at_the_window's_ends": [2.17, 0.59]}}, "by_place": {"about": "r²SCAN's binding at each unlike place that it relaxed, with the charge +1 there and in the perfect crystal.", "columns": ["x from the core's middle (Å)", "y", "the clean site's volume (% over the crystal's)", "nearest atoms", "binding (eV)"], "rows": [[0.1, 0.6, 0.2, "2 Al at 1.68 Å", 2.27], [-0.7, 0.1, 1.9, "1 As at 1.55 Å", 0.67], [0.9, 0.2, 2.3, "1 As at 1.55 Å", 0.66], [-1.5, -5.2, 2.7, "2 Al at 1.76–1.87 Å", 0.38]]}, "structures_in_r²SCAN": {"about": "Of the main states. Atoms are given in Å from the guest, with z along the line, and at the core y normal to {111}. The crystal's nearest neighbours are 2.46 Å apart. An interstitial's clean site is the six nearest atoms of the clean cell. A Löwdin charge depends on its basis, and suits only a comparison of the two places.", "clean_core": {"period_ang": 8.03, "in_8.03_ang_of_line": {"rings_of_3_4_5_or_7_atoms": {"5": 3}, "atoms_without_their_four_usual_neighbours": {"Al bonded to 1 Al and 3 As": 2}}, "shortest_and_longest_bonds_ang": {"Al–As": [2.41, 2.56], "Al–Al": [2.59, 2.59]}, "least_and_greatest_bond_angle_deg": [87, 128]}, "at_the_core": {"ang_from_the_core's_middle": 0.6, "side": "the extra half-plane's (compressed)", "clean_site's_Voronoi_volume_percent_over_the_crystal's": 0.2, "electron's_potential_energy_at_the_clean_site_over_the_far_atoms'_eV": 0.54, "nearest_atoms": "2 Al at 1.68 Å", "host_atoms_that_moved_over_0.3_bonds": 0, "Lowdin_charge_e": -0.23, "moment_added_to_the_cell_muB": 0.0, "charge_correction_eV": 0.07, "atoms": ["H 0.00 0.00 0.00", "Al 0.06 -0.02 1.68", "Al -0.04 -0.01 -1.68", "As -2.17 -1.13 -1.67", "As 2.19 -1.14 1.66", "As 0.00 2.37 -1.97", "As 0.04 2.36 2.07", "As -2.02 -1.08 2.38", "Al -3.27 -0.28 0.36", "As 2.02 -1.09 -2.39", "Al 3.29 -0.28 -0.38", "Al -1.13 3.14 0.08", "As -3.37 2.18 0.23", "As 3.43 2.19 -0.15", "Al -1.81 -3.55 -1.29", "Al 1.84 -3.57 1.24", "Al 2.35 3.08 1.89", "As -0.54 -4.29 0.79", "Al 2.33 3.08 -2.13"]}, "in_the_perfect_crystal": {"nearest_atoms": "2 Al at 1.85–1.86 Å", "host_atoms_that_moved_over_0.3_bonds": 0, "Lowdin_charge_e": -0.24, "moment_added_to_the_cell_muB": 0.0, "charge_correction_eV": 0.07, "atoms": ["H 0.00 0.00 0.00", "Al 0.85 -0.78 -1.45", "Al -0.08 1.85 0.15", "Al -2.43 -0.98 0.20", "Al 1.06 -0.98 2.23", "As 1.13 1.59 -1.95", "As -1.34 -1.84 -1.82", "As -2.51 1.47 0.20", "As 1.09 1.46 2.27", "As 2.25 -1.83 0.26", "As -1.27 -1.81 2.22"]}}, "run_times": ["r²SCAN relaxation of the host alone in the dipole's cell, with a search for lower electronic states, in our DFT code (576 atoms): 28 s on one H100.", "a search of a defect's sites and shapes, with the learned potential PET-MAD, 2 runs (576 atoms): 423 to 532 s each on 16 vCPUs (AMD EPYC).", "r²SCAN relaxation of the defect in the dipole's cell, with a search for lower electronic states, in our DFT code, 12 runs (577 atoms): 29 to 149 s each on one H100.", "relaxations with a learned potential, and not DFT, 11 runs (577 atoms): 13 to 24 s each on one shared H100.", "HSE06 single point of the defect in the dipole's cell, with a search for lower electronic states, in our DFT code, 3 runs (577 atoms): 48 to 50 s each on one H100.", "HSE06 single point of the host alone in the dipole's cell, with a search for lower electronic states, in our DFT code (576 atoms): 48 s on one H100.", "r²SCAN relaxation of carriers that the clean core traps, in the dipole's cell, with a search for lower electronic states, in our DFT code, 2 runs (576 atoms): 27 to 141 s each on one H100.", "HSE06 single point of carriers that the clean core traps, in the dipole's cell, with a search for lower electronic states, in our DFT code (576 atoms): 49 s on one H100.", "dielectric-dependent r²SCAN hybrid single point of the defect in the dipole's cell, with a search for lower electronic states, in our DFT code (577 atoms): 69 s on one H100.", "dielectric-dependent r²SCAN hybrid single point of the host alone in the dipole's cell, with a search for lower electronic states, in our DFT code (576 atoms): 67 s on one H100.", "r²SCAN relaxation of the host alone in the perfect supercell, with a search for lower electronic states, in our DFT code (576 atoms): 24 s on one H100.", "r²SCAN relaxation of the defect in the perfect supercell, with a search for lower electronic states, in our DFT code, 12 runs (577 atoms): 30 to 60 s each on one H100.", "HSE06 single point of the defect in the perfect supercell, with a search for lower electronic states, in our DFT code, 2 runs (577 atoms): 48 s each on one H100.", "HSE06 single point of the host alone in the perfect supercell, with a search for lower electronic states, in our DFT code (576 atoms): 50 s on one H100.", "dielectric-dependent r²SCAN hybrid single point of the defect in the perfect supercell, with a search for lower electronic states, in our DFT code (577 atoms): 71 s on one H100.", "dielectric-dependent r²SCAN hybrid single point of the host alone in the perfect supercell, with a search for lower electronic states, in our DFT code (576 atoms): 72 s on one H100."]}